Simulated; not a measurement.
{"formula": "Cr3Ge", "space_group": "Pm-3n", "property": "dilute substitutional solute", "of": {"solute": "B", "on_the_site_of": "Ge"}, "method": {"name": "r²SCAN supercell, relaxed in a fixed cell and corrected for its strain", "program": "our DFT code", "known_error": "In pure non-magnetic metals, plain r²SCAN missed 22 measured heats of solution by 0.13 eV on average and up to 0.5, 32 changes of volume by 0.6 Å³ and up to 3.8, with transition metals' the worst, and 18 bindings with a vacancy by 0.07 eV and up to 0.2, and all three heats at saturation were 0.3 to 0.7 eV too high; no compound was checked; no magnet was checked in this functional."}, "notes": ["One atom of B took the place of one of Ge in an antiferromagnetic supercell of 64 atoms that repeats every 9.4 Å, and the atoms were relaxed in the fixed cell.", "The remaining notes are on the crystal's structure and ground state.", "r²SCAN puts the magnetic metals Cr, Fe and Co too low in energy beside many of their compounds, so one that has been made can seem unstable, most of all where that element is among its competing phases.", "r²SCAN can give a metal moments that are too large, or that the real one lacks, and can choose the wrong order."], "caution": "The crystal's structure or ground state is in some doubt; see the notes after the results.", "values": {"replaces": "Ge", "heat_of_solution_from_its_element_eV": 0.87, "chemical_potential_of_the_replaced_atom_for_that_heat_from_its_element_eV": -0.03, "heat_of_solution_at_saturation_eV": 1.72, "change_of_volume_Å3_per_solute_atom": -16.0}, "structure": {"cell": {"a": 4.676}, "sites": [["Cr", "6c", 0.25, 0, 0.5], ["Ge", "2a", 0, 0, 0]], "relaxed_in": "r²SCAN", "starting_structure": "a calculated one from the Materials Project"}, "ground_state": {"method": "r²SCAN", "program": "our DFT code", "energy_above_hull_meV_per_atom": 37, "magnetic_order": "antiferromagnetic"}, "repeats": [{"of": "a solute", "report": ["B as a solute, by VASP in r²SCAN, with the atoms where our DFT code left them, and our DFT code's values in brackets: its heat of solution is 0.86 eV (0.87), its heat at saturation is 1.70 eV (1.72) and it changes the volume by −16.3 Å³ (−16.0).", "Only the sites that gave those values were repeated. The repeat keeps the first calculation's atoms and supercell, so it doesn't show whether a lower form was missed, or test the supercell's size. It takes the first calculation's corrections for finer k-points and for the cell's swelling, its bulk modulus, and its chemical potentials as counted from the elements."], "run_times": {"this_calculation": ["Our DFT code, r²SCAN single point (8 atoms, 6×6×6 k-mesh, spin-polarised): 12 s on 4 vCPUs (AMD EPYC)."]}}], "notes_on_the_results": {"notes": ["Its heat of solution on Ge is 0.87 eV, counted from α-rhombohedral B (space group R-3m). By these energies the host lies above a mixture of other phases, and so can't grow in equilibrium. The conditions that those would set stand in for its growth, with a chemical potential, counted from the element at 0 K, of −0.03 eV for Ge. At saturation the heat on Ge is 1.72 eV, with chemical potentials, counted from the elements at 0 K, of −0.85 eV for B and −0.03 eV for Ge, in equilibrium with elemental Cr, solid Cr₅Ge₃ from the Materials Project and solid CrB from the Materials Project. The higher the heat at saturation, the less dissolves there. The other elements' sites weren't calculated, and may be cheaper. The host lies 37 meV per atom above its competing phases of other formulas, and is taken as level with them for the chemical potentials, which is a convention: setting them by the host and some of those phases could move a heat by many times that much.", "Relaxing moves the nearest atoms: 12 Cr by 0.10 Å inwards on average. The B stays on the site, and as nearest neighbours has 12 Cr at 2.47 to 2.56 Å. By the cell's stress and the host's bulk modulus, each atom of B would shrink the crystal by 16.0 Å³, or 125% of a mean atom's volume. For the fixed cell's strain, 0.05 eV has been taken off its energy there. For a large misfit, larger cells changed the heats by up to 0.2 eV in our three tests, and may change them by more. The B has next to no moment.", "No site between the atoms was calculated, and B usually prefers one in a metal. The cell was relaxed again after the B had been pushed 0.3 Å off its place, so that no symmetry could hold it. That gained no more than 0.02 eV. A lower form may still have been missed. Zero-point motion and the entropy of vibrations are left out.", "The remaining notes are on the crystal's structure and ground state.", "In its magnetic order, a distortion strains the crystal by up to 0.8% and shifts atoms by up to 0.01 Å, which is averaged out in the structure that is given."]}, "run_times": {"this_property": ["Our DFT code, r²SCAN single point (8 atoms, 1,568 k-points, spin-polarised): 25 s on 16 vCPUs (AMD EPYC).", "Our DFT code, r²SCAN single point, 3 runs (spin-polarised): from 20 s (8 atoms, 1,568 k-points) to 4.1 min (64 atoms, 196 k-points) on 16 vCPUs (AMD EPYC), summing to 4.8 min.", "Our DFT code, r²SCAN relaxation in a fixed cell, 3 runs (64 atoms, 3×3×3 k-mesh, spin-polarised): from 94 s (4 steps) to 4.6 min (6 steps) on 16 vCPUs (AMD EPYC), summing to 8.5 min.", "Its runs, timed or not, include those on the perfect crystal, but not any shared ones behind its elements' energies and its competing phases."]}}